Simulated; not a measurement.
{"formula": "Sm4GaSbS9", "space_group": "Aea2", "property": "relaxed structure and ground state", "method": {"name": "HSEsol", "program": "our DFT code", "in_general": "The crystal is relaxed with density functional theory in our DFT code, a plane-wave PAW code, using HSEsol, a hybrid of PBEsol with a quarter of exact exchange at short range, with spin. DFT starts from a learned potential's guess (PET-MAD or PET-OMat) where that lies near the starting structure, and from the starting structure too where the guess goes far. A few collinear magnetic orders are tried wherever a moment survives, and the relaxation keeps the starting symmetry unless such an order lowers it. All this is at 0 K, for perfectly ordered crystals, without zero-point energy, spin–orbit coupling, a Hubbard U or long-range dispersion forces. Here r²SCAN relaxes each crystal first and searches its magnetic orders. HSEsol then relaxes it again on a coarser k-mesh, and its energy is corrected to the usual mesh by the change that r²SCAN shows between the two. In HSE06, where we tested it, that leaves an error of about 2 meV per atom in an insulator, and up to 20 in a metal. Where both functionals give a crystal no moments and a gap of over 0.15 eV, and r²SCAN shows that the coarser mesh displaces its structure, that is corrected in the same way.", "caveats": ["Sm's empty 4f level may really lie below the conduction band, and narrow the gap.", "Holding 4f in the core can leave false steps in formation energy against La and Lu, which keep it in the valence. We haven't measured them in HSEsol. A frozen 4f shell overstates the lanthanides' contraction. In our r²SCAN tests against measured cells, insulators' volumes were typically 2% too large with Pr or Nd and 1 to 2% too small with Dy to Tm, against 0.5% too large with Y, La or Lu.", "HSEsol keeps HSE06's screening length, which HSE06's authors chose partly by its agreement with 13 solids' measured band gaps, and this crystal may have been among them.", "Our PAW files hold the 4f electrons of Sm in the core, as those of a trivalent ion, so its 4f moments and levels are left out unless a method treats that shell by name."]}, "notes": ["Sm is calculated as trivalent, with its 4f electrons held in the core, so their moment and levels are left out. Its PAW file is pslibrary's, regenerated by Quantum ESPRESSO 7.5's atomic code with an added f projector that was set by agreement with VASP."], "structure": {"cell": {"a": 13.542, "b": 13.873, "c": 14.16}, "sites": [["Sm", "8b", 0.1009, 0.1736, 0], ["Sm", "8b", 0.104, 0.1102, 0.4498], ["Sm", "8b", 0.1824, 0.1666, 0.7184], ["Sm", "8b", 0.1849, 0.3914, 0.4909], ["Ga", "8b", 0.0924, 0.3953, 0.2278], ["Sb", "8b", 0.1125, 0.4194, 0.7637], ["S", "4a", 0, 0, 0.0074], ["S", "4a", 0, 0, 0.6374], ["S", "8b", 0.0068, 0.1953, 0.8214], ["S", "8b", 0.068, 0.2529, 0.5765], ["S", "8b", 0.0806, 0.092, 0.2528], ["S", "8b", 0.1004, 0.4082, 0.9353], ["S", "8b", 0.1897, 0.303, 0.1327], ["S", "8b", 0.1996, 0.4872, 0.3144], ["S", "8b", 0.2448, 0.2344, 0.3849], ["S", "8b", 0.2477, 0.058, 0.0712]], "relaxed_in": "HSEsol", "starting_structure": "a measured one from the Crystallography Open Database", "before_relaxation": {"space_group": "Aea2", "cell": {"a": 13.64, "b": 13.983, "c": 14.166}, "sites": [["Sm", "8b", 0.101, 0.1722, 0], ["Sm", "8b", 0.1038, 0.1119, 0.4441], ["Sm", "8b", 0.1811, 0.1655, 0.7157], ["Sm", "8b", 0.1855, 0.391, 0.4881], ["Ga", "8b", 0.0925, 0.395, 0.2263], ["Sb", "8b", 0.1131, 0.421, 0.7585], ["S", "4a", 0, 0, 0.0058], ["S", "4a", 0, 0, 0.6374], ["S", "8b", 0.0054, 0.195, 0.8206], ["S", "8b", 0.068, 0.2527, 0.5737], ["S", "8b", 0.0819, 0.0933, 0.2454], ["S", "8b", 0.0998, 0.4109, 0.9306], ["S", "8b", 0.1901, 0.3033, 0.1315], ["S", "8b", 0.1982, 0.4878, 0.3125], ["S", "8b", 0.2464, 0.2344, 0.3826], ["S", "8b", 0.2498, 0.0571, 0.0682]]}}, "values": {"volume_Å3_per_atom": 22.17, "density_g_per_cm3": 5.4, "formation_energy_eV_per_atom": -1.783, "band_gap_eV": 2.99, "least_direct_gap_eV": 3.02, "magnetic_order_without_4f_moments": "none"}, "measured": ["Measured at an unlisted temperature: a = 13.640 Å, b = 13.983 Å and c = 14.166 Å (Chen et al., Journal of the American Chemical Society, 2011; COD 4105840). The relaxed volume is 1.5% smaller. In the measured cell, the relaxed fractional coordinates put every atom within 0.07 Å of its measured place."], "notes_on_the_results": {"notes": ["Relaxed Sm₄GaSbS₉: space group Aea2, 60 atoms in the primitive cell, 22.17 Å³ per atom, 5.40 g/cm³", "Neighbours: Sm1 has 7 S (6 at 2.73 to 2.86 and 1 at 3.38 Å) [1 more S at 3.76 Å]. Sm2 and Sm3 have 8 S (6 at 2.72 to 2.85 and 2 at 3.37 to 3.58 Å) [more S from 3.70 Å]. Sm4 has 8 S (7 at 2.71 to 3.02 and 1 at 3.73 Å). Ga has 4 S at 2.27 to 2.31 Å [GaS₄ tetrahedron, angles 105 to 112°]. Sb has 4 S (2 at 2.44, 1 at 2.62 and 1 at 2.81 Å) [SbS₄, all to one side, with angles of 80 to 160°]. S1 has 4 Sm (2 at 2.77 and 2 at 2.93 Å). S2 has 2 Ga at 2.31 Å (113° apart) and 4 Sm (2 at 3.37 and 2 at 3.57 Å). S3 has 1 Ga at 2.27 Å and 4 Sm (2 at 2.82 to 2.85 and 2 at 3.58 to 3.73 Å). S4, S9 and S10 have 4 Sm at 2.71 to 2.80 Å. S5 has 2 Sb at 2.44 and 2.62 Å and 2 Sm at 2.82 and 3.41 Å. S6 has 1 Sb at 2.44 Å and 4 Sm at 2.79 to 3.38 Å. S7 has 1 Ga at 2.28 Å and 3 Sm (1 at 2.84, 1 at 2.86 and 1 at 2.90 Å). S8 has 1 Ga at 2.29 Å, 1 Sb at 2.81 Å and 2 Sm at 2.84 and 2.85 Å. The shortest Sm–Sb distance is 3.69 Å, Sb–Sb 3.78 Å, Sm–Ga 3.82 Å, Ga–Ga 3.83 Å and Sm–Sm 3.98 Å.", "Formation energy: −1.783 eV per atom, from rhombohedral Sm (space group R-3m), α-Ga (space group Cmce), rhombohedral Sb (space group R-3m) and orthorhombic S₈ (space group Fddd).", "Holding 4f in the core can leave false steps in formation energy against La and Lu, which keep it in the valence. We haven't measured them in HSEsol. A frozen 4f shell overstates the lanthanides' contraction. In our r²SCAN tests against measured cells, insulators' volumes were typically 2% too large with Pr or Nd and 1 to 2% too small with Dy to Tm, against 0.5% too large with Y, La or Lu. Sm's empty 4f level may really lie below the conduction band, and narrow the gap.", "Magnetism: no moments. Sm's 4f moment is left out, since its 4f electrons are held in the core.", "r²SCAN had relaxed the crystal to 23.04 Å³ per atom.", "Band gap (HSEsol): 2.99 eV, indirect, from a point near k = (0.32, 0.01, 0) to Γ. At their nearest, the two edges' k-points lie 0.15 Å⁻¹ apart. The least direct gap is 3.02 eV, at a point near k = (0.26, 0, 0.01). On this structure r²SCAN's gap is 2.57 eV, from a point near k = (0.32, 0.01, 0) to the zone-boundary point k = (0, 0, 1), and its least direct gap is 2.60 eV. Here k is in the reciprocal axes of the conventional cell."]}, "run_times": {"this_calculation": ["The learned potential PET-OMat, first guess at the structure, which DFT may not use (60 atoms): 10 s on 4 vCPUs (AMD EPYC).", "Our DFT code, r²SCAN single point, 3 runs (60 atoms): from 29 s (32 k-points) to 50 s (8 k-points, spin-polarised) on 16 vCPUs, summing to 2.1 min.", "Our DFT code, r²SCAN single point (60 atoms, 4 k-points): 19 s on 4 vCPUs (AMD EPYC).", "Our DFT code, r²SCAN relaxation (60 atoms, 8 k-points, 7 steps): 64 s on 16 vCPUs (AMD EPYC).", "Our DFT code, HSEsol relaxation (60 atoms, 4 k-points, 9 steps): 74 min on 32 vCPUs (Intel Xeon).", "Our DFT code, r²SCAN single point with band energies, 4 runs (60 atoms, 8 k-points): from 63 s (bands at 26 k-points) to 94 s (bands at 38 k-points) on 16 vCPUs, summing to 5.2 min.", "Our DFT code, HSEsol single point with band energies (60 atoms, 4 k-points, bands at 3 k-points): 9.1 min on 32 vCPUs (AMD EPYC).", "Together these used 47 vCPU-hours."]}}